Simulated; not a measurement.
{"material": "amorphous ZrSiO₄", "defect": "Hf in place of Zr", "method": "These results are calculated by density functional theory, in the hybrid HSE06 unless a key names another functional. The film is modelled by 6 periodic cells, with no surface, which were chosen from 8 for a low energy, a wide gap and few dangling bonds. First the learned potential PET-MAD-S 1.6 quenched them from the melt at about 70 K/ps, with springs to keep hot anions from pairing. r²SCAN then aged each by keeping whichever of over 100 local disturbances lowered it, and r²SCAN+rVV10 relaxed it to zero stress. Plain r²SCAN then relaxed its atoms once more. Each site is a random Zr atom of a cell. The film only relaxes about the defect, and isn't melted or annealed with it, so an impurity that was there during growth may be bonded otherwise. Our plane-wave PAW DFT code relaxed each charge at fixed volume and spin, first in r²SCAN (500 eV) from distorted starts and from the neighbouring charges' structures, and then in HSE06 (450 eV) from the best of those, at Γ. Spin–orbit coupling and zero-point motion are left out. Charged cells have Kumagai and Oba's correction, and vertical levels that of Gake et al., both in our own code, with the film's dielectric constants from perturbation theory in r²SCAN, at Γ in one to three of its cells.", "known_error": "In our tests, mostly on vacancies, H and main-group guests in oxides and nitrides, a site's thermodynamic level in HSE06 moved by 0.05 eV in VASP at the same structures (root mean square), by 0.2 in a cell four times as large, and by 0.2 with 60% more starts, which moved a mean of six sites by 0.1. Most hardly moved, and a few by 1 eV or more. Those starts moved HSE06's vertical levels by 0.4 eV, and formation energies in both HSE06 and r²SCAN by 0.2, apart from two sites in Si₃N₄. Where we compared them, HSE06's gaps of such cells lay from about 1.5 eV under measured ones (SiO₂ and AlN) to about 1 over (Nb₂O₅), so whether a level near an edge is in a real film's gap isn't settled.", "check_against_measurements": "In HSE06, eleven vertical levels in amorphous oxides were 0.9 eV from measured absorption, photoemission and detrapping energies (root mean square), which misses our bar of 0.6, though an absorption also has the attraction that these leave out. The error in a change was 1.2 eV, against 2.1 for predicting none. HSE06's thermodynamic levels in two silicate glasses failed against redox potentials in melts: under 80% of pairs were in order, and changes were worse than predicting none. A melt compensates each charge and these cells don't, and the errors follow the defect's charge, by about 1 eV for each unit.", "definitions": "A level is the Fermi level at which two relaxed charges are equal in energy, whatever barrier lies between them. A vertical level keeps the atoms of its first charge, and has no attraction between electron and hole. Each method's edges are its own highest filled and lowest empty levels of the same cell with nothing added. They can be tail states, and they and the film's own traps can lie on the miscoordinated atoms that a fast quench leaves. U is the level at which a charge gains an electron less that at which it loses one. It is given only at sites where every carrier is on or beside the defect, and the spin on the Hf changes in both steps with no bond between anions made or broken, so its mean needn't be the difference of the mean levels. A carrier counts as spread if under about half of it lies in a sphere of 15 atoms' volume. So small a cell can't hold a shallow, hydrogen-like state. A state with no unpaired electron is spin-restricted. Each method has its own state of each charge, which is the lowest that it found, except that one with a spread carrier has to be 0.7 eV lower to count, and one with a carrier trapped elsewhere 0.5 eV. Charges that weren't tried can be lower, as the film itself can trap further carriers. A bond is any contact within 0.45 Å of the covalent radii's sum that no third atom bridges at over 80°. Formation energies have the Fermi level at the method's own valence edge, and exchange atoms with hcp Hf and ω-Zr. They leave out what the glass itself gained, where undoing the defect shows a gain. If the Hf held all the change, its formal valence would be the charge plus 4. An atom's spin or share is that in its Voronoi cell.", "charges_tried": ["+1", "0", "−1"], "site": "4 of 6", "place_angstrom": [4.26, 7.27, 8.21], "bonds_of_the_Zr_that_was_there_in_r2scan": "O at 1.96, O at 1.98, O at 2.18, O at 2.19, O at 2.20, O at 2.29 Å", "the_host_cells_atoms_by_number_of_bonds_in_r2scan": {"O": {"2": 33, "3": 35, "4": 4}, "Si": {"4": 17, "5": 1}, "Zr": {"6": 12, "7": 6}}, "structure_before_relaxing_made_from_the_r2scan_host": {"lattice_angstrom": [[10.846, 0.21, 0.172], [0.213, 11.21, -0.001], [0.174, 0.002, 11.579]], "positions_angstrom": {"O1": [8.57, 2.97, 5.72], "O2": [5.64, 5.41, 5.76], "O3": [2.3, 5.78, 4.35], "O4": [2.47, 7.05, 11.01], "O5": [10.62, 5.9, 10.34], "O6": [0.46, 8.0, 5.78], "O7": [3.17, 10.49, 6.96], "O8": [10.67, 8.79, 9.89], "O9": [7.76, 0.84, 7.7], "O10": [6.37, 3.26, 7.26], "O11": [8.54, 9.72, 11.1], "O12": [6.51, 10.5, 3.13], "O13": [4.88, 1.15, 6.89], "O14": [5.99, 8.44, 1.15], "O15": [8.59, 6.03, 6.88], "O16": [7.96, 0.76, 4.34], "O17": [9.35, 3.87, 8.25], "O18": [7.89, 5.31, 4.38], "O19": [8.63, 9.18, 2.43], "O20": [5.11, 4.96, 3.17], "O21": [10.16, 7.31, 1.25], "O22": [7.58, 3.14, 3.2], "O23": [6.12, 10.3, 8.49], "O24": [3.49, 7.21, 6.15], "O25": [8.72, 9.7, 8.37], "O26": [3.63, 1.15, 0.22], "O27": [5.93, 10.76, 11.04], "O28": [5.2, 2.65, 4.39], "O29": [7.35, 4.81, 9.73], "O30": [5.32, 3.8, 11.09], "O31": [1.43, 4.14, 6.66], "O32": [4.11, 11.25, 4.72], "O33": [5.93, 7.72, 7.25], "O34": [2.47, 8.64, 8.59], "O35": [10.5, 1.64, 6.96], "O36": [5.76, 6.27, 11.53], "O37": [3.07, 11.15, 2.49], "O38": [9.95, 3.52, 11.6], "O39": [9.89, 1.64, 9.59], "O40": [2.86, 3.35, 3.25], "O41": [3.73, 10.82, 9.44], "O42": [1.37, 2.34, 8.55], "O43": [0.93, -0.23, 8.57], "O44": [7.2, 9.99, 6.17], "O45": [10.65, 5.83, 5.38], "O46": [9.45, 0.94, 0.59], "O47": [3.59, 8.78, 3.79], "O48": [9.92, 4.56, 2.79], "O49": [2.41, 6.13, 8.23], "O50": [8.32, 7.53, 9.67], "O51": [2.47, 1.77, 6.2], "O52": [6.78, 0.91, 1.2], "O53": [3.73, 3.32, 7.87], "O54": [5.7, 1.97, 9.26], "O55": [10.0, 10.4, 5.1], "O56": [10.48, 0.89, 3.0], "O57": [1.19, 0.58, 0.6], "O58": [5.08, 2.56, 1.94], "O59": [4.05, 6.93, 2.04], "O60": [4.88, 8.51, 9.91], "O61": [4.96, 5.71, 9.15], "O62": [3.18, 9.71, 0.42], "O63": [10.66, 6.79, 7.75], "O64": [10.86, 9.95, 1.33], "O65": [8.8, 7.97, 5.36], "O66": [7.84, 5.43, 1.69], "O67": [6.12, 7.45, 3.95], "O68": [1.23, 4.86, 1.47], "O69": [7.8, 2.2, 10.7], "O70": [1.63, 10.22, 4.55], "O71": [11.0, 8.53, 3.45], "O72": [11.0, 3.1, 4.73], "Si73": [10.66, 0.35, 1.49], "Si74": [2.9, 11.24, 0.87], "Si75": [9.88, 7.08, 6.23], "Si76": [3.12, 10.29, 3.84], "Si77": [0.23, 1.2, 8.3], "Si78": [0.4, 9.18, 4.62], "Si79": [2.58, 10.24, 8.44], "Si80": [9.07, 8.97, 9.78], "Si81": [10.16, 8.69, 2.05], "Si82": [5.18, 10.12, 9.76], "Si83": [7.49, 10.5, 7.68], "Si84": [3.55, 0.56, 6.19], "Si85": [9.39, 2.11, 11.12], "Si86": [8.33, 4.58, 2.99], "Si87": [2.26, 2.92, 7.33], "Si88": [5.08, 2.43, 7.86], "Si89": [4.44, 3.47, 3.1], "Si90": [5.85, 5.13, 10.37], "Zr91": [9.0, 5.82, 9.06], "Zr92": [6.68, 3.81, 5.23], "Zr93": [5.59, 1.87, 11.45], "Zr94": [1.73, 6.25, 6.35], "Zr95": [6.93, 6.95, 5.8], "Zr96": [4.05, 6.89, 4.14], "Zr97": [7.11, 10.05, 0.98], "Zr98": [1.15, 4.36, 3.39], "Zr99": [10.35, 5.33, 0.81], "Zr100": [8.01, 9.9, 4.4], "Zr101": [7.82, 2.53, 8.68], "Zr102": [1.16, 7.15, 9.56], "Zr103": [3.88, 7.88, 0.24], "Zr104": [9.87, 1.35, 4.86], "Zr105": [10.11, 4.05, 6.37], "Zr106": [6.4, 1.32, 3.09], "Zr107": [6.13, 6.57, 1.91], "Hf108": [4.26, 7.27, 8.21]}}, "gap_in_hse06_ev": 5.34, "gap_in_r2scan_ev": 4.04, "levels": [{"charges": "+1/0", "above_valence_edge_in_hse06_ev": 0.49, "below_conduction_edge_in_hse06_ev": 4.85, "above_valence_edge_in_r2scan_ev": -0.14, "notes_on_hse06": ["Here the spin changes on the atoms beside the Hf, and hardly on the Hf itself."]}, {"charges": "0/−1", "above_valence_edge_in_hse06_ev": 4.85, "below_conduction_edge_in_hse06_ev": 0.49, "above_valence_edge_in_r2scan_ev": 3.89, "notes_on_hse06": ["Here a carrier lies mainly on the film's atoms beyond the defect's first neighbours at charge −1, in a trap that the film has anyway or that the defect made."]}], "vertical_levels": [{"from_charge": "+1", "to_charge": "0", "above_valence_edge_in_hse06_ev": 2.16, "below_conduction_edge_in_hse06_ev": 3.18}], "states_in_hse06": [{"charge": "+1", "unpaired_electrons": 1, "carriers": "on or beside the defect", "lowest_of_the_charges_tried_at_fermi_levels": "below 0.49 eV", "formation_energy_in_r2scan_ev": 0.02, "correction_included_in_hse06_ev": 0.22, "bonds_of_the_added_Hf": "O at 1.93, O at 2.06, O at 2.12, O at 2.15, O at 2.15, O at 2.20 Å", "atoms_with_most_spin": [{"atom": "O33", "spin": 0.83, "from_the_added_atom_angstrom": 2.1, "bonds": "Zr at 2.06, Hf at 2.12 Å"}, {"atom": "O2", "spin": 0.13, "from_the_added_atom_angstrom": 3.4, "bonds": "Zr at 1.98, Zr at 1.99 Å"}], "other_minima": [{"uncorrected_energy_over_this_in_hse06_ev": -0.32, "unpaired_electrons": 1, "carriers": "some trapped elsewhere in the film"}, {"uncorrected_energy_over_this_in_hse06_ev": 0.25, "unpaired_electrons": 1}], "unpaired_electrons_tried_in_either_method": [1], "starts": {"HSE06": 4, "r²SCAN": 9}, "largest_force_ev_per_angstrom": 0.033, "relaxed_positions_of_atoms_that_moved_over_0.15_angstrom": {"O2": [5.82, 5.47, 5.92], "O23": [6.08, 10.14, 8.41], "O33": [5.97, 7.56, 7.29], "O44": [7.21, 9.76, 6.16], "Zr95": [7.06, 6.99, 5.64], "Hf108": [4.12, 7.24, 8.27]}}, {"charge": "0", "unpaired_electrons": 0, "lowest_of_the_charges_tried_at_fermi_levels": "above 0.49 eV and below 4.85 eV", "formation_energy_in_r2scan_ev": -0.13, "bonds_of_the_added_Hf": "O at 1.95, O at 1.97, O at 2.15, O at 2.18, O at 2.20, O at 2.25 Å", "unpaired_electrons_tried_in_either_method": [0], "starts": {"HSE06": 1, "r²SCAN": 9}, "largest_force_ev_per_angstrom": 0.019, "relaxed_positions_of_atoms_that_moved_over_0.15_angstrom": {"O15": [8.48, 6.23, 7.01], "O33": [5.81, 7.76, 7.15], "O45": [10.56, 5.8, 5.52]}}, {"charge": "−1", "unpaired_electrons": 1, "carriers": "some trapped elsewhere in the film", "lowest_of_the_charges_tried_at_fermi_levels": "above 4.85 eV", "formation_energy_in_r2scan_ev": 3.77, "correction_included_in_hse06_ev": 0.07, "bonds_of_the_added_Hf": "O at 1.96, O at 1.97, O at 2.16, O at 2.16, O at 2.16, O at 2.28 Å", "atoms_with_most_spin": [{"atom": "Zr96", "spin": 0.34, "from_the_added_atom_angstrom": 4.1, "bonds": "O at 1.98, O at 2.11, O at 2.14, O at 2.19, O at 2.25, O at 2.37, O at 2.76 Å"}, {"atom": "Zr107", "spin": 0.33, "from_the_added_atom_angstrom": 5.8, "bonds": "O at 2.05, O at 2.12, O at 2.12, O at 2.14, O at 2.20, O at 2.29 Å"}], "unpaired_electrons_tried_in_either_method": [1], "starts": {"HSE06": 2, "r²SCAN": 9}, "largest_force_ev_per_angstrom": 0.037, "relaxed_positions_of_atoms_that_moved_over_0.15_angstrom": {"O67": [6.25, 7.52, 4.01]}}]}